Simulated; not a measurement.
{"formula": "Y2Pt", "space_group": "Pnma", "property": "surface energy and work function", "of": {"face": "(1 0 0)", "terminations": ["Y, with Pt at 0.70 Å beneath it as cut", "Y, with Y at 0.12 Å beneath it as cut"]}, "method": {"name": "r²SCAN on a slab", "program": "dft", "known_error": "In our r²SCAN tests, work functions were 0.2 eV too low on average and up to 0.7 (37 faces of 16 crystals), and five elements' mean surface energies within 21% of measurement; compounds' are untested."}, "notes": ["The surface stress is rough: in our test on one face of a metal, it went from 0.8 to 1.9 N/m with the mesh and the thickness.", "The cut breaks 16.6 Y–Y (3.41 to 3.54 Å) and 11.8 Y–Pt (2.81 to 3.06 Å) bonds per nm², for the two new faces together.", "The slab's two sides differ, so its energy and stress are their means, and any pair of numbers is in the order of the terminations.", "The slab is bare and stoichiometric. A learned potential (PET-OMat) chose its cut and starting positions, from which r²SCAN relaxed it, with its middle held. A reconstruction may have been missed, and no other thickness was tried.", "The values leave out spin–orbit coupling."], "structure": {"cell": {"a": 7.151, "b": 4.802, "c": 8.8}, "sites": [["Y", "4c", 0.0085, 0.25, 0.166], ["Y", "4c", 0.1428, 0.25, 0.5826], ["Pt", "4c", 0.2412, 0.25, 0.9083]], "relaxed_in": "r²SCAN", "starting_structure": "a calculated one from the Materials Project", "slab": {"atoms": 24, "thickness_A": 14.3, "surface_cell": {"a": 4.8, "b": 8.8, "gamma": 90.0}}}, "values": {"mean_surface_energy_J_per_m2": 1.23, "work_function_eV": [2.8, 2.76], "mean_tensile_surface_stress_averaged_over_directions_N_per_m": 2.0, "outer_atoms_move_out_from_slab_middle_A": [{"Y": 0.05}, {"Y": -0.08}]}, "ground_state": {"method": "r²SCAN", "program": "dft", "energy_above_hull_meV_per_atom": 0, "magnetic_order": "none"}, "notes_on_the_results": {"notes": ["Another cut of this face gives 1.24 J/m², as the mean of its two sides.", "Another cut of this face gives 1.27 J/m²."]}, "run_times": {"this_property": ["The learned potential PET-OMat, first guess at the structure, which DFT may not use (12 atoms): 7 s on 4 vCPUs (AMD EPYC).", "The learned potential PET-OMat, screening and relaxations of candidate slabs, 3 runs (at most 112 atoms): from 34 s (1 face) to 3.2 min (13 faces) on 16 vCPUs, summing to 4.8 min.", "r²SCAN relaxation in a fixed cell, 5 runs (cell with vacuum): from 36 s (24 atoms, 40 k-points, 5 steps) to 3.3 min (48 atoms, 20 k-points, 6 steps) on 16 vCPUs, summing to 8.9 min.", "r²SCAN single point, 9 runs: from 20 s (12 atoms, 784 k-points) to 2.5 min (48 atoms, 42 k-points, cell with vacuum) on 16 vCPUs (AMD EPYC), summing to 9.2 min.", "Together these used 6.1 vCPU-hours.", "These runs were for 5 cuts of its faces together."]}}